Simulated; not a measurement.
{"formula": "SrSiTeO6", "space_group": "P-31c", "property": "relaxed structure and formation energy", "method": {"name": "r²SCAN", "program": "dft", "known_error": "On oxides and halides in our tests, it missed measured formation enthalpies by 0.07 eV per atom and volumes by 1% on average. Its competing phases and elements may have used any of our builds. Put on one zero, their energies agreed within 0.13 meV per atom in nine of ten, but about one magnetic run in fifty ended in another state."}, "notes": ["A learned potential took the relaxation's first steps, and DFT finished it. No distortion of lower symmetry was looked for, except any that an order of spins or orbitals brings, so the crystal may be unstable against one.", "The values with spin–orbit coupling rest on a further run, with no atom moved. All the others leave it out.", "The hull is built from a list of measured and predicted phases of these elements, in the same method. Most of those were relaxed by a learned potential and then loosely by DFT, which in a few left the potential's cell as it was.", "Our list of phases has no other structure of this formula, so none was compared.", "The gap in r²SCAN is typically 20 to 30% too narrow, by our tests."], "structure": {"cell": {"a": 4.953, "c": 10.873}, "sites": [["Sr", "2b", 0, 0, 0], ["Si", "2c", "1/3", "2/3", 0.25], ["Te", "2d", "2/3", "1/3", 0.25], ["O", "12i", 0.0189, 0.3913, 0.1542]], "relaxed_in": "r²SCAN", "before_relaxation": {"source": "a calculated one from the Alexandria database", "space_group": "P-31c", "cell": {"a": 5.013, "c": 10.961}, "sites": [["Sr", "2b", 0, 0, 0], ["Si", "2c", "1/3", "2/3", 0.25], ["Te", "2d", "2/3", "1/3", 0.25], ["O", "12i", 0.0199, 0.3926, 0.1535]]}}, "values": {"formation_energy_eV_per_atom": -2.307, "energy_above_hull_meV_per_atom": 8, "cohesive_energy_eV_per_atom": 5.17, "band_gap_eV": 4.3, "gap_is_direct": false, "least_direct_gap_eV": 4.42, "density_g_per_cm3": 4.88, "volume_Å3_per_atom": 12.83, "magnetic_order": "none", "formation_energy_with_spin_orbit_eV_per_atom": -2.299, "band_gap_with_spin_orbit_eV": 4.3, "least_direct_gap_with_spin_orbit_eV": 4.42, "dimensions_of_bonding": 3, "is_polar": false, "nearest_neighbours_Å": {"Si–O": 1.8, "Te–O": 1.93, "Sr–O": 2.53}, "neighbours": {"Sr": "6 O at 2.53 Å [SrO₆ octahedron, angles 81 to 99°]", "Si": "6 O at 1.80 Å [SiO₆ octahedron, angles 83 to 98°]", "Te": "6 O at 1.93 Å [TeO₆ octahedron, angles 77 to 98°]", "O": "1 Si at 1.80 Å, 1 Te at 1.93 Å (Si–O–Te 100°) and 1 Sr at 2.53 Å"}, "shortest_distances_of_other_pairs_Å": {"Sr–Si": 3.95}, "lowest_mixture_of_other_formulas": [{"formula": "SrTeO4", "space_group": "Pbcn", "share_of_atoms": 0.667, "formation_energy_eV_per_atom": -1.962, "structure_is_from": "the Materials Project"}, {"formula": "SiO2", "space_group": "P3_221", "share_of_atoms": 0.333, "formation_energy_eV_per_atom": -3.021, "structure_is_from": "the Materials Project"}], "energy_above_that_mixture_meV_per_atom": 8}, "notes_on_the_results": {"notes": ["Through its 6 O, Sr shares corners with 6 Si and 6 Te. Through its 6 O, Si shares edges with 3 Te, and corners with 6 Sr. Through its 6 O, Te shares edges with 3 Si, and corners with 6 Sr.", "The formation energy is relative to fcc Sr (ferromagnetic in r²SCAN, unlike the real metal; the moments lower that metal by about 8 meV per Sr atom), diamond Si, trigonal Te and O₂ molecules.", "No moments survive from a start with parallel spins.", "The band gap is indirect, from a point near k = (0.32, 0.32, 0.44) to Γ. The least direct gap lies at Γ. Here k is in the reciprocal axes of the conventional cell."]}, "run_times": {"relaxation_and_ground_state": ["The learned potential PET-MAD, first guess at the structure, which DFT may not use (18 atoms): 17 s on 4 vCPUs (Intel Xeon).", "r²SCAN single point, 3 runs (18 atoms): from 8 s (32 k-points) to 15 s (256 k-points) on 4 vCPUs (AMD EPYC), summing to 34 s.", "r²SCAN relaxation (18 atoms, 48 k-points, 6 steps): 12 s on 4 vCPUs (AMD EPYC).", "r²SCAN single point with band energies (18 atoms, 48 k-points, bands at 55 k-points): 7 s on 16 vCPUs (AMD EPYC).", "r²SCAN single point with band energies (18 atoms, 48 k-points, bands at 15 k-points): 12 s on 4 vCPUs (AMD EPYC).", "r²SCAN+SOC single point with band energies (18 atoms, 32 k-points, bands at 11 k-points): 10 s on 16 vCPUs (AMD EPYC).", "Together these used 9.5 vCPU-minutes."]}}